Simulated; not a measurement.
{"formula": "Sc3AsTe3", "space_group": "P2_1/m", "property": "phonon spectrum", "method": {"name": "harmonic phonons by finite displacements in r²SCAN+rVV10", "program": "The DFT code for the forces and phonopy 4.13 for the interpolation, with our own scripts for the force constants and sums", "known_error": "In our tests on crystals that r²SCAN makes metals without moments, the entropy at 298 K was typically 2% from the measured one and at worst 13% too low (13 crystals), the highest optical frequency at Γ, without any longitudinal shift, typically 4% and at worst 14% (14), and the zone's boundary wasn't tested."}, "notes": ["The force constants are from frozen waves at 8 distinct wavevectors, on a superlattice that is at least 8 Å across. The softest waves were calculated again with more k-points.", "The electrons are smeared by 0.15 eV, which weakens any anomaly that comes from the Fermi surface.", "On a superlattice under 10 Å across the displacements may be off by 5% or more, since it has few of the long waves on which they rest.", "The sums over the modes are given whether or not the crystal survives to each temperature, and leave out anharmonicity, thermal expansion and the electrons' part.", "The k-points can move a metal's low modes far: in our tests a denser mesh raised one by half in one metal, and made a large imaginary one real in another.", "An instability that the Fermi surface causes between the calculated wavevectors could be missed, as could a weak one to a uniform strain.", "The Debye temperature is that of a Debye spectrum with the same mean frequency, and can lie far from the usual one, which rests on the sound waves.", "The dispersion's lines are in the reciprocal axes of the conventional cell, and run from Γ up to the wave that doubles the primitive cell. A point with * is interpolated, which is least sure for the lowest branches, and can make a real mode imaginary. On a superlattice under 10 Å across, a low mode with * can be off by half or more, as one was in our test of HfVGe.", "Wavevectors q are in the reciprocal axes of the conventional cell.", "The values leave out spin–orbit coupling."], "caution": "Some of these results are doubtful; see the notes after them.", "structure": {"cell": {"a": 8.151, "b": 4.015, "c": 11.389, "beta": 89.94}, "sites": [["Sc", "2e", 0.1092, 0.25, 0.1213], ["Sc", "2e", 0.1294, 0.25, 0.6298], ["Sc", "2e", 0.6458, 0.25, 0.1307], ["As", "2e", 0.1215, 0.25, 0.8785], ["Te", "2e", 0.1302, 0.25, 0.372], ["Te", "2e", 0.6208, 0.25, 0.3744], ["Te", "2e", 0.6254, 0.25, 0.8739]], "relaxed_in": "r²SCAN+rVV10", "starting_structure": "a calculated one from the Alexandria database"}, "values": {"has_imaginary_modes": false, "highest_frequency_cm-1": 274, "optical_frequencies_at_gamma_cm-1": [53, 54, 57, 59, 69, 79, 80, 80, 92, 94, 102, 106, 108, 121, 122, 126, 127, 140, 143, 155, 158, 161, 163, 174, 177, 190, 190, 200, 200, 202, 204, 204, 205, 228, 233, 242, 242, 273, 274], "frequencies_at_zone_boundary_cm-1": {"q = (0, 0, 1/2)": [27, 28, 36, 36, 49, 65, 66, 67, 78, 79, 86, 92, 94, 95, 107, 108, 121, 122, 126, 127, 136, 139, 151, 155, 159, 159, 179, 190, 191, 192, 198, 201, 202, 205, 205, 205, 228, 234, 250, 251, 269, 269], "q = (1/2, 0, 1/2)": [35, 41, 53, 55, 69, 69, 75, 78, 82, 84, 92, 98, 99, 100, 105, 111, 113, 115, 116, 118, 127, 130, 134, 150, 165, 171, 172, 180, 190, 191, 196, 198, 201, 202, 216, 222, 230, 235, 248, 256, 265, 272], "q = (1/2, 0, 0)": [38, 40, 46, 51, 54, 63, 75, 82, 83, 92, 94, 94, 95, 102, 104, 107, 111, 112, 115, 118, 130, 130, 152, 156, 165, 171, 174, 174, 190, 190, 196, 199, 201, 201, 214, 219, 230, 236, 245, 251, 267, 271], "q = (1/2, 1/2, 1/2)": [62, 62, 78, 78, 82, 82, 96, 96, 99, 99, 107, 107, 111, 111, 114, 114, 116, 116, 134, 134, 140, 140, 150, 150, 162, 162, 178, 178, 196, 196, 204, 204, 207, 207, 210, 210, 232, 232, 234, 234, 262, 262], "q = (0, 1/2, 1/2)": [65, 65, 74, 74, 86, 86, 96, 96, 100, 100, 102, 102, 105, 105, 108, 108, 117, 117, 133, 133, 136, 136, 158, 158, 163, 163, 180, 180, 197, 197, 197, 197, 207, 207, 208, 208, 226, 226, 247, 247, 267, 267], "q = (0, 1/2, 0)": [66, 66, 71, 71, 86, 86, 89, 89, 96, 96, 101, 101, 105, 105, 107, 107, 118, 118, 134, 134, 147, 147, 158, 158, 168, 168, 172, 172, 195, 195, 196, 196, 207, 207, 208, 208, 224, 224, 240, 240, 271, 271], "q = (1/2, 1/2, 0)": [66, 66, 73, 73, 82, 82, 88, 88, 98, 98, 107, 107, 110, 110, 112, 112, 116, 116, 140, 140, 145, 145, 154, 154, 167, 167, 177, 177, 196, 196, 204, 204, 207, 207, 208, 208, 225, 225, 235, 235, 263, 263]}, "dispersion_cm-1": {"(ζ, 0, 0)": {"ζ = 0": [0, 0, 0, 53, 54, 57, 59, 69, 79, 80, 80, 92, 94, 102, 106, 108, 121, 122, 126, 127, 140, 143, 155, 158, 161, 163, 174, 177, 190, 190, 200, 200, 202, 204, 204, 205, 228, 233, 242, 242, 273, 274], "ζ = 1/4*": [23, 26, 38, 54, 57, 62, 63, 68, 83, 83, 92, 92, 96, 103, 106, 108, 108, 117, 120, 124, 135, 142, 156, 158, 159, 166, 173, 176, 190, 190, 200, 200, 201, 203, 209, 211, 228, 236, 238, 250, 271, 273], "ζ = 1/2": [38, 40, 46, 51, 54, 63, 75, 82, 83, 92, 94, 94, 95, 102, 104, 107, 111, 112, 115, 118, 130, 130, 152, 156, 165, 171, 174, 174, 190, 190, 196, 199, 201, 201, 214, 219, 230, 236, 245, 251, 267, 271]}, "(0, ζ, 0)": {"ζ = 0": [0, 0, 0, 53, 54, 57, 59, 69, 79, 80, 80, 92, 94, 102, 106, 108, 121, 122, 126, 127, 140, 143, 155, 158, 161, 163, 174, 177, 190, 190, 200, 200, 202, 204, 204, 205, 228, 233, 242, 242, 273, 274], "ζ = 1/4*": [45, 51, 63, 69, 74, 77, 82, 87, 94, 96, 96, 101, 103, 103, 104, 107, 108, 116, 124, 127, 139, 145, 156, 157, 167, 169, 172, 175, 195, 197, 198, 198, 205, 205, 214, 219, 221, 224, 242, 246, 257, 258], "ζ = 1/2": [66, 66, 71, 71, 86, 86, 89, 89, 96, 96, 101, 101, 105, 105, 107, 107, 118, 118, 134, 134, 147, 147, 158, 158, 168, 168, 172, 172, 195, 195, 196, 196, 207, 207, 208, 208, 224, 224, 240, 240, 271, 271]}, "(0, 0, ζ)": {"ζ = 0": [0, 0, 0, 53, 54, 57, 59, 69, 79, 80, 80, 92, 94, 102, 106, 108, 121, 122, 126, 127, 140, 143, 155, 158, 161, 163, 174, 177, 190, 190, 200, 200, 202, 204, 204, 205, 228, 233, 242, 242, 273, 274], "ζ = 1/4*": [16, 17, 31, 45, 46, 62, 64, 68, 79, 79, 81, 92, 94, 104, 106, 109, 118, 123, 126, 127, 134, 145, 154, 155, 159, 162, 175, 186, 190, 191, 199, 202, 202, 204, 205, 205, 227, 234, 245, 246, 271, 272], "ζ = 1/2": [27, 28, 36, 36, 49, 65, 66, 67, 78, 79, 86, 92, 94, 95, 107, 108, 121, 122, 126, 127, 136, 139, 151, 155, 159, 159, 179, 190, 191, 192, 198, 201, 202, 205, 205, 205, 228, 234, 250, 251, 269, 269]}}, "density_of_states": {"bin_width_cm-1": 20, "percent_of_modes": [0, 1, 4, 9, 13, 16, 7, 7, 9, 7, 12, 7, 4, 3]}, "mean_frequency_cm-1": 147, "mean_frequency_by_element_cm-1": {"Sc": 187, "As": 159, "Te": 104}, "debye_temperature_of_the_mean_frequency_K": 283, "widest_gap_cm-1": 0, "zero_point_energy_meV_per_atom": 27.4, "vibrational_free_energy_meV_per_atom": {"50 K": 27, "100 K": 22, "200 K": 1, "298 K": -32, "600 K": -176, "1000 K": -427}, "vibrational_entropy_J_per_K_mol_atoms": {"50 K": 4.3, "100 K": 13.3, "200 K": 27.3, "298 K": 36.6, "600 K": 53.6, "1000 K": 66.2}, "isochoric_heat_capacity_J_per_K_mol_atoms": {"50 K": 8.6, "100 K": 17.2, "200 K": 22.5, "298 K": 23.8, "600 K": 24.6, "1000 K": 24.8}, "isochoric_specific_heat_at_298_K_J_per_g_K": 0.281, "mean_on_site_force_constant_N_per_m": {"Sc": 101, "As": 120, "Te": 94}, "rms_displacement_along_one_axis_at_298_K_Å": {"Sc": 0.093, "As": 0.08, "Te": 0.093}, "rms_displacement_along_one_axis_at_0_K_Å": {"Sc": 0.048, "As": 0.04, "Te": 0.039}, "rms_displacement_by_axis_at_298_K_Å": {"Sc": {"a": 0.095, "b": 0.091, "c": 0.095}, "As": {"a": 0.081, "b": 0.077, "c": 0.082}, "Te": {"a": 0.092, "b": 0.093, "c": 0.094}}}, "ground_state": {"method": "r²SCAN+rVV10", "program": "dft", "energy_above_hull_meV_per_atom": 48, "magnetic_order": "none"}, "notes_on_the_results": {"notes": ["The zone's boundary is listed only where a wave doubles the cell. The softest mode there has 55% of its kinetic energy on Te, 26% on Sc and 19% on As, and moves the atoms mostly along a.", "The spectrum has no gap wider than 6 cm⁻¹.", "It's calculated as a metal, without LO–TO splitting, so if the real crystal has a gap, the top of each band of modes may be too low."]}, "run_times": {"this_property": ["r²SCAN+rVV10 single point, 136 runs: from 15 s (14 atoms, 128 k-points) to 2.5 min (28 atoms, 160 k-points) on 16 vCPUs, summing to 2.1 h.", "phonopy, phonon spectrum and thermal properties from given force constants (14 atoms): 2 s on 4 vCPUs (AMD EPYC).", "phonopy, phonon density of states from given force constants (14 atoms): 2 s on 4 vCPUs (AMD EPYC).", "phonopy, phonon dispersion from given force constants (14 atoms): 2 s on 4 vCPUs (AMD EPYC).", "Together these used 33 vCPU-hours."]}}